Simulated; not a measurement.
{"formula": "MnNi4Zn", "space_group": "C2/m", "property": "magnetic moments under pressure", "method": {"name": "r²SCAN, from cells of slightly less and more volume with the shape and atoms relaxed, at 0 K", "program": "dft", "known_error": "In our tests of r²SCAN on three strongly magnetic metals, the net moment's fall with pressure was within 12% of the measured one in two of them, but three times too small in YFe₂, and in 29 crystals whose d ln m/d ln V was 1 or more, another meta-GGA found no magnetic order in half, and typically differed by a factor of two in the rest."}, "notes": ["The remaining notes are on the crystal's structure and ground state.", "A non-collinear magnetic order, of which none was calculated, may be lower.", "r²SCAN can give a metal moments that are too large, or that the real one lacks, and can choose the wrong order."], "caution": "The crystal's structure or ground state is in some doubt; see the notes after the results.", "structure": {"cell": {"a": 8.107, "b": 3.457, "c": 5.134, "beta": 108.69}, "sites": [["Mn", "2a", 0, 0, 0], ["Ni", "4i", 0.3334, 0, 0.1703], ["Ni", "4i", 0.3329, 0, 0.665], ["Zn", "2c", 0, 0, 0.5]], "relaxed_in": "r²SCAN", "starting_structure": "a calculated one from the Alexandria database"}, "values": {"log_moment_slope_with_log_volume": 1.04, "hydrostatic_bulk_modulus_GPa": 172}, "ground_state": {"method": "r²SCAN", "program": "dft", "energy_above_hull_meV_per_atom": 101, "magnetic_order": "ferromagnetic", "kind_of_order_is_decided_in_this_method": false}, "notes_on_the_results": {"notes": ["With 2% less and more volume (steps of 0.02 in ln V), and the shape and atoms relaxed, in the same magnetic order, the pressure changes by +3.61 and −3.27 GPa, which is a bulk modulus of 172 GPa. Each 1% of volume changes a by 0.36%, b by 0.27% and c by 0.36%, and the angles too.", "The integral of the spin density's size, which is 1.04 μB per atom, changes by −2.04% when squeezed and by +2.13% when stretched, so d ln m/d ln V is 1.04. The net moment changes by −0.108 and +0.113 μB per formula unit.", "The remaining notes are on the crystal's structure and ground state.", "The magnetic order is undecided, since the lowest states are too close to rank with confidence."]}, "run_times": {"this_property": ["r²SCAN relaxation in a fixed cell, 9 runs (6 atoms, 1,200 k-points, spin-polarised): from 16 s to 47 s (both of those: 3 steps) on 16 vCPUs, summing to 4.6 min."]}}